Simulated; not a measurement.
{"material": "RuGa on O-terminated diamond(111)", "family": "contacts to diamond", "design": {"semiconductor": "diamond", "face": "(111)", "contact": "RuGa", "termination": "O"}, "name": "RuGa on O-terminated diamond(111)", "semiconductor": "diamond", "semiconductor_face": "(111)", "contact": "RuGa", "contact_structure": "relaxed from COD 1523920", "contact_space_group": "Pm-3m", "spin": "none, so any magnetic order is left out", "terminating_element": "O", "segregated_element": null, "method": "Periodic cells of alternating semiconductor and contact, each with two interfaces and its own orientation of the contact, which takes the strain. The learned potential PET-MAD chose each cell's endings and arrangement. Our DFT code then relaxed all but the semiconductor's middle in r²SCAN (PAW, 480 eV). A barrier joins r²SCAN's Fermi level to the bulk's HSE06 band edges through the electrostatic potential in that middle, with spin–orbit coupling in the valence edge. It and the interface energy are means of the cell's two interfaces. The interface energy is against the bulk semiconductor and the strained contact, whose strain energy is the learned potential's, at the chemical potentials given, which are in the middle of any range that is left free, and against the pure element for any added atoms. That with no reservoir has each cell at the potentials that favour it least, of those that the two crystals allow. A relaxation has settled once its forces are under 0.12 eV/Å and the next step promises under 0.03 eV, or once they are under 0.35 eV/Å and two steps have gained under 0.03 eV.", "check_against_measurements": {"summary": "This method failed its comparison with measurements on such contacts. Against published hole barriers of 38 contacts on bare or terminated diamond, it was 0.62 eV off (root mean square), and 0.31 eV too high on average. The difference between two contacts or terminations was 0.66 eV off, which ties with the 0.67 eV of predicting none. Compounds and interface energies are unchecked. That comparison came before terminated faces were made to keep their order, and a rerun of most of those cases was no better. The calculated gap is 5.30 eV, against a measured 5.47 (as quoted by Baumann and Nemanich, Journal of Applied Physics 83, 2072, 1998). So these values are this method's, and aren't known to be a real contact's.", "properties": {}}, "notes": ["with one cell, the barrier is that of the arrangement found, and another search could give a different one", "the interface energy includes the added atoms' binding, against their own gas or crystal, so it can be negative", "every interface is clean and at 0 K; the search lets the outer 3 to 4 Å of each crystal mix, which for a reactive metal can take up most or all of the contact, as that may be only 11 Å thick", "the search is short and can miss the lowest arrangement, and the barriers have no image lowering or band bending", "the k-mesh is shifted to leave out the zone's centre, so states at a band's very edge aren't sampled; a negative barrier means that the Fermi level lies in the band, and its size is rough", "VASP supplied the band edges' small steps from the k-mesh to the true extrema, and the spin–orbit shift", "each face has one terminating atom for each of its outer atoms, and the search favoured arrangements that keep that layer on it under the contact"], "electron_barrier_eV": 4.24, "hole_barrier_eV": 1.05, "hse06_band_gap_eV": 5.3, "interface_energy_J_per_m2": -2.66, "interface_energy_with_no_reservoir_J_per_m2": -2.37, "values_are": "means over the cells", "cells_without_a_result": 0, "barrier_standard_error_eV": 0.52, "barrier_standard_error_is": "from the 0.52 eV by which such a contact's cells usually scatter", "chemical_potentials_against_the_elements_eV": {"C": 0.0, "Ru": -0.32, "Ga": -0.32}, "cells": [{"contact_face": "(100)", "contact_strains_percent": [2.8, -1.0], "area_angstrom2": 27.4, "formula": "C110Ga15O10Ru12", "electron_barrier_eV": 4.24, "hole_barrier_eV": 1.05, "interface_energy_J_per_m2": -2.66, "k_mesh": [6, 4, 1], "largest_force_eV_per_angstrom": 0.349, "relaxation_settled": true, "thickest_mixed_layer_angstrom": 0.0, "contact_atoms": 27, "contact_atoms_over_3.6_angstrom_from_the_semiconductors": 21, "structure_from_the_learned_potential": {"lattice_angstrom": [[0.0, 4.361, 0.0], [-6.294, -2.18, 0.0], [0.834, -0.598, 38.366]], "species": ["Ga", "Ga", "Ga", "Ru", "Ru", "Ru", "Ga", "Ga", "Ga", "O", "O", "O", "O", "O", "C", "C", "C", "C", "C", "C", "C", "C", "C", "C", "C", "C", "C", "C", "C", "C", "C", "C", "C", "C", "C", "C", "C", "C", "C", "C", "C", "C", "C", "C", "C", "C", "C", "C", "C", "C", "C", "C", "C", "C", "C", "C", "C", "C", "C", "C", "C", "C", "C", "C", "C", "C", "C", "C", "C", "C", "C", "C", "C", "C", "C", "C", "C", "C", "C", "C", "C", "C", "C", "C", "C", "C", "C", "C", "C", "C", "C", "C", "C", "C", "C", "C", "C", "C", "C", "C", "C", "C", "C", "C", "C", "C", "C", "C", "C", "C", "C", "C", "C", "C", "C", "C", "C", "C", "C", "C", "C", "C", "C", "C", "O", "O", "O", "O", "O", "Ga", "Ga", "Ga", "Ru", "Ru", "Ru", "Ga", "Ga", "Ga", "Ru", "Ru", "Ru", "Ga", "Ga", "Ga", "Ru", "Ru", "Ru"], "cartesian_positions_angstrom": [[-2.518, 1.08, -16.227], [-4.614, -1.16, -16.209], [-0.422, 3.2, -16.208], [-4.594, 1.015, -14.773], [-0.44, 1.014, -14.772], [-2.517, 3.274, -14.726], [-4.729, -1.246, -13.182], [-0.311, 3.109, -13.181], [-2.523, 1.224, -13.126], [-5.057, 0.098, -11.94], [-6.279, -2.091, -11.939], [-1.285, 2.133, -11.917], [-3.759, 2.142, -11.916], [-2.522, -0.128, -11.901], [-5.039, 0.019, -10.552], [-6.292, -2.168, -10.551], [-2.52, -0.016, -10.539], [-1.263, 2.179, -10.528], [-3.771, 2.178, -10.528], [-0.005, 2.914, -10.025], [-5.036, -1.445, -10.028], [-1.257, 0.726, -10.009], [-3.779, 0.73, -10.008], [-2.521, 2.904, -9.992], [-6.295, 0.738, -8.489], [-2.516, 2.905, -8.47], [-5.035, -1.452, -8.486], [-3.775, 0.729, -8.478], [-1.26, 0.726, -8.479], [0.0, 1.46, -7.963], [-5.034, 1.455, -7.966], [-1.259, 3.634, -7.958], [-2.517, 1.453, -7.957], [-3.776, -0.725, -7.963], [-2.515, 1.456, -6.418], [-1.251, 3.634, -6.42], [0.004, 1.457, -6.42], [-3.776, -0.726, -6.422], [-5.035, 1.451, -6.424], [-1.254, 2.182, -5.906], [-6.289, 2.185, -5.906], [-5.033, -0.002, -5.907], [-3.776, 2.182, -5.906], [-2.514, -0.002, -5.913], [-1.256, 2.182, -4.366], [-5.038, -0.002, -4.37], [0.002, -0.004, -4.368], [-2.516, -0.001, -4.372], [-3.78, 2.181, -4.367], [-5.038, -1.452, -3.854], [-2.52, 2.906, -3.857], [-3.779, 0.725, -3.856], [0.003, 2.906, -3.851], [-1.256, 0.724, -3.855], [-5.036, -1.454, -2.313], [-2.518, 2.907, -2.313], [-3.777, 0.727, -2.313], [0.0, 2.907, -2.313], [-1.259, 0.727, -2.313], [-3.777, -0.727, -1.799], [-1.259, 3.634, -1.799], [-2.518, 1.454, -1.799], [-5.036, 1.454, -1.799], [0.0, 1.454, -1.799], [-3.777, -0.727, -0.257], [-1.259, 3.634, -0.257], [-2.518, 1.454, -0.257], [-5.036, 1.454, -0.257], [0.0, 1.454, -0.257], [-2.518, 0.0, 0.257], [0.0, 4.361, 0.257], [-1.259, 2.18, 0.257], [-3.777, 2.18, 0.257], [-5.036, 0.0, 0.257], [-2.518, 0.0, 1.799], [0.0, 4.361, 1.799], [-1.259, 2.18, 1.799], [-3.777, 2.18, 1.799], [-5.036, 0.0, 1.799], [-1.259, 0.727, 2.313], [-5.036, -1.454, 2.313], [0.0, 2.907, 2.313], [-2.518, 2.907, 2.313], [-3.777, 0.727, 2.313], [-1.259, 0.728, 3.854], [-5.034, -1.454, 3.854], [0.001, 2.906, 3.854], [-2.517, 2.91, 3.852], [-3.776, 0.729, 3.854], [-3.776, -0.726, 4.364], [-5.036, 1.454, 4.367], [-1.257, 3.634, 4.367], [0.001, 1.452, 4.363], [-2.517, 1.457, 4.365], [-3.776, -0.724, 5.904], [-5.037, 1.451, 5.907], [-1.256, 3.634, 5.908], [-0.005, 1.455, 5.903], [-2.52, 1.452, 5.905], [-3.777, 2.184, 6.416], [-1.263, 2.18, 6.418], [-5.039, -0.004, 6.416], [-6.294, 2.182, 6.421], [-2.514, -0.001, 6.42], [-3.779, 2.181, 7.954], [-2.516, 0.003, 7.96], [-5.036, 0.003, 7.954], [-6.293, 2.176, 7.964], [-1.262, 2.179, 7.96], [-5.035, -1.449, 8.472], [-3.778, 0.729, 8.47], [-2.521, 2.909, 8.476], [-1.256, 0.723, 8.481], [-6.297, 0.719, 8.483], [-3.775, 0.733, 9.992], [-5.038, -1.452, 10.002], [-2.516, 2.909, 10.007], [-1.261, 0.721, 10.019], [-6.292, 0.724, 10.024], [-5.031, 1.459, 10.522], [-2.519, 1.46, 10.522], [-3.778, -0.71, 10.534], [-0.004, 1.441, 10.544], [-1.258, 3.622, 10.543], [-3.775, -0.6, 11.896], [-5.012, 1.495, 11.911], [-2.532, 1.498, 11.911], [-0.018, 1.362, 11.934], [-1.236, 3.544, 11.933], [-3.776, 2.412, 13.112], [-5.996, 0.532, 13.172], [-1.564, 0.528, 13.177], [-3.779, 0.395, 14.743], [-5.853, -1.707, 14.775], [-1.704, 2.652, 14.777], [-5.878, 0.464, 16.214], [-1.681, 0.463, 16.215], [-3.779, 2.583, 16.236], [-5.881, -1.739, 17.714], [-3.78, 0.434, 17.697], [-1.677, 2.623, 17.719], [-5.879, 0.441, 19.186], [-3.776, 2.616, 19.185], [-1.686, 0.446, 19.188], [-5.875, -1.74, 20.658], [-3.786, 0.44, 20.654], [-1.682, 2.63, 20.678]]}, "structure_relaxed_in_r2scan": {"lattice_angstrom": [[0.0, 4.361, 0.0], [-6.294, -2.18, 0.0], [0.823, -0.65, 38.493]], "species": ["Ga", "Ga", "Ga", "Ru", "Ru", "Ru", "Ga", "Ga", "Ga", "O", "O", "O", "O", "O", "C", "C", "C", "C", "C", "C", "C", "C", "C", "C", "C", "C", "C", "C", "C", "C", "C", "C", "C", "C", "C", "C", "C", "C", "C", "C", "C", "C", "C", "C", "C", "C", "C", "C", "C", "C", "C", "C", "C", "C", "C", "C", "C", "C", "C", "C", "C", "C", "C", "C", "C", "C", "C", "C", "C", "C", "C", "C", "C", "C", "C", "C", "C", "C", "C", "C", "C", "C", "C", "C", "C", "C", "C", "C", "C", "C", "C", "C", "C", "C", "C", "C", "C", "C", "C", "C", "C", "C", "C", "C", "C", "C", "C", "C", "C", "C", "C", "C", "C", "C", "C", "C", "C", "C", "C", "C", "C", "C", "C", "C", "O", "O", "O", "O", "O", "Ga", "Ga", "Ga", "Ru", "Ru", "Ru", "Ga", "Ga", "Ga", "Ru", "Ru", "Ru", "Ga", "Ga", "Ga", "Ru", "Ru", "Ru"], "cartesian_positions_angstrom": [[-2.515, 1.126, -16.311], [-4.624, -1.132, -16.285], [-0.417, 3.217, -16.274], [-4.576, 1.046, -14.87], [-0.461, 1.028, -14.846], [-2.526, 3.348, -14.808], [-4.737, -1.248, -13.188], [-0.277, 3.102, -13.189], [-2.522, 1.248, -13.124], [-5.052, 0.09, -11.939], [-6.287, -2.086, -11.948], [-1.289, 2.159, -11.918], [-3.764, 2.142, -11.917], [-2.53, -0.115, -11.907], [-5.029, 0.008, -10.555], [-6.282, -2.168, -10.566], [-2.505, -0.02, -10.55], [-1.258, 2.177, -10.537], [-3.766, 2.171, -10.533], [-0.005, 2.915, -10.035], [-5.036, -1.451, -10.032], [-1.257, 0.725, -10.015], [-3.775, 0.722, -10.008], [-2.524, 2.9, -9.999], [-6.288, 0.739, -8.488], [-2.516, 2.904, -8.474], [-5.029, -1.451, -8.49], [-3.766, 0.729, -8.474], [-1.26, 0.729, -8.48], [0.003, 1.46, -7.964], [-5.027, 1.456, -7.969], [-1.26, 3.634, -7.961], [-2.515, 1.457, -7.961], [-3.774, -0.724, -7.963], [-2.506, 1.45, -6.427], [-1.251, 3.636, -6.424], [0.006, 1.456, -6.421], [-3.772, -0.724, -6.424], [-5.03, 1.454, -6.428], [-1.251, 2.185, -5.915], [-6.289, 2.183, -5.911], [-5.031, -0.0, -5.912], [-3.768, 2.178, -5.907], [-2.51, -0.0, -5.906], [-1.267, 2.18, -4.374], [-5.035, -0.001, -4.371], [0.0, -0.004, -4.368], [-2.52, -0.005, -4.367], [-3.776, 2.177, -4.367], [-5.033, -1.456, -3.857], [-2.524, 2.905, -3.851], [-3.777, 0.726, -3.853], [-0.003, 2.902, -3.856], [-1.26, 0.724, -3.856], [-5.036, -1.454, -2.313], [-2.518, 2.907, -2.313], [-3.777, 0.727, -2.313], [0.0, 2.907, -2.313], [-1.259, 0.727, -2.313], [-3.777, -0.727, -1.799], [-1.259, 3.634, -1.799], [-2.518, 1.454, -1.799], [-5.036, 1.454, -1.799], [0.0, 1.454, -1.799], [-3.777, -0.727, -0.257], [-1.259, 3.634, -0.257], [-2.518, 1.454, -0.257], [-5.036, 1.454, -0.257], [0.0, 1.454, -0.257], [-2.518, 0.0, 0.257], [0.0, 4.361, 0.257], [-1.259, 2.18, 0.257], [-3.777, 2.18, 0.257], [-5.036, 0.0, 0.257], [-2.518, 0.0, 1.799], [0.0, 4.361, 1.799], [-1.259, 2.18, 1.799], [-3.777, 2.18, 1.799], [-5.036, 0.0, 1.799], [-1.259, 0.727, 2.313], [-5.036, -1.454, 2.313], [0.0, 2.907, 2.313], [-2.518, 2.907, 2.313], [-3.777, 0.727, 2.313], [-1.254, 0.728, 3.855], [-5.033, -1.453, 3.857], [0.006, 2.91, 3.855], [-2.513, 2.908, 3.854], [-3.773, 0.727, 3.853], [-3.772, -0.725, 4.366], [-5.029, 1.454, 4.368], [-1.255, 3.634, 4.371], [0.003, 1.457, 4.37], [-2.515, 1.454, 4.368], [-3.778, -0.724, 5.906], [-5.032, 1.456, 5.908], [-1.26, 3.632, 5.911], [-0.001, 1.453, 5.911], [-2.516, 1.458, 5.908], [-3.774, 2.185, 6.425], [-1.258, 2.181, 6.428], [-5.038, 0.001, 6.428], [-6.295, 2.178, 6.426], [-2.517, 0.003, 6.42], [-3.772, 2.185, 7.959], [-2.519, 0.003, 7.96], [-5.034, -0.0, 7.966], [-6.292, 2.182, 7.969], [-1.258, 2.18, 7.968], [-5.03, -1.453, 8.481], [-3.779, 0.735, 8.472], [-2.519, 2.911, 8.476], [-1.262, 0.725, 8.49], [-6.295, 0.724, 8.492], [-3.771, 0.736, 10.0], [-5.032, -1.45, 10.016], [-2.509, 2.914, 10.009], [-1.257, 0.728, 10.033], [-6.289, 0.725, 10.036], [-5.036, 1.461, 10.538], [-2.526, 1.468, 10.532], [-3.78, -0.709, 10.55], [-0.01, 1.446, 10.561], [-1.263, 3.631, 10.553], [-3.774, -0.601, 11.908], [-5.021, 1.47, 11.92], [-2.538, 1.512, 11.916], [-0.011, 1.354, 11.944], [-1.252, 3.554, 11.938], [-3.789, 2.394, 13.12], [-6.034, 0.537, 13.185], [-1.572, 0.532, 13.185], [-3.787, 0.308, 14.803], [-5.85, -1.733, 14.84], [-1.736, 2.614, 14.86], [-5.895, 0.442, 16.266], [-1.687, 0.432, 16.276], [-3.796, 2.532, 16.302], [-5.895, -1.753, 17.776], [-3.796, 0.403, 17.761], [-1.688, 2.603, 17.791], [-5.891, 0.417, 19.241], [-3.787, 2.588, 19.24], [-1.7, 0.426, 19.242], [-5.887, -1.775, 20.706], [-3.8, 0.411, 20.691], [-1.691, 2.609, 20.722]]}}], "notes_on_the_results": {"notes": ["the search could add or remove atoms at the chemical potentials given, as if from a reservoir, and the interface energy includes what that gained; had the two crystals been their only source, with pure elements left over, the same cells would give −2.37 J/m², or less if those elements reacted in turn"]}, "run_times": ["structure search with the learned potential PET-MAD, 2 runs (147 to 174 atoms): 1,073 to 1,332 s each on 16 vCPUs (AMD EPYC).", "r²SCAN relaxation in our DFT code (147 atoms): 193 s on 16 vCPUs (Intel Xeon).", "r²SCAN single point in our DFT code (147 atoms): 519 s on 16 vCPUs (Intel Xeon)."]}